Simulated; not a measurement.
{"formula": "KHF2", "space_group": "I4/mcm", "property": "the electronic and static permittivities, Born charges and optical vibrations at Γ", "method": {"name": "the dielectric response, starting from the crystal as relaxed in HSE06+D3", "program": "our DFT code", "run_in": "HSE06+D3", "as_run": ["Our DFT code calculated the response to a field and the vibrations at Γ by perturbation theory in HSE06+D3, for the relaxed crystal."], "by_quantity": ["birefringence: HSE06+D3, of the electrons alone, at long wavelengths; in size", "refractive index: HSE06+D3, of the electrons alone, at long wavelengths"], "in_general": "Perturbation theory gives the electronic permittivity and, except in most magnets, the Born charges. Where it can't take the ground state's functional, another stands in. Harmonic vibrations give the ions' part. Against measurements, r²SCAN's electronic permittivity was typically 5% off (HSE06's 2%), at worst 31% high or 66% low, and the top frequency 3%. Across 120 crystals, r²SCAN's static permittivity was typically 4% off below 20, and 21% above. Our DFT code gives the electrons' response and force constants. A repeat uses VASP. Our own scripts take slopes where runs give only forces or Berry phases, impose symmetry and sum rules, find the modes, and apply Gonze and Lee's formulas."}, "notes": ["Our DFT code calculated the response to a field and the vibrations at Γ by perturbation theory in HSE06+D3, for the relaxed crystal."], "structure": {"cell": {"a": 5.609, "c": 6.707}, "sites": [["K", "4a", 0, 0, 0.25], ["H", "4d", 0, 0.5, 0], ["F", "8h", 0.1425, 0.6425, 0]], "relaxed_in": "HSE06+D3", "starting_structure": "a measured one from the Crystallography Open Database"}, "values": {"electronic_permittivity": 1.84, "static_permittivity": 6.1, "refractive_index": 1.357, "birefringence": 0.024, "lowest_optical_vibration_at_Γ_in_cm⁻¹": 103, "highest_vibration_at_Γ_without_the_longitudinal_shift_in_cm⁻¹": 1418, "highest_vibration_at_Γ_with_the_longitudinal_shift_in_cm⁻¹": 1756}, "notes_on_the_results": {"notes": ["Electronic permittivity ε∞, with the ions held: 1.86 in the plane of a and b and 1.80 along c, with a mean of 1.84. Well below the gap and above the vibrations, the mean gives a refractive index of 1.357, and the birefringence is 0.024, with the lower index for a field along c.", "Born charges in e, as means over directions: K +1.16, H +0.93 (principal values +0.34, +0.39 and +2.07), F −1.05 (principal values −1.53, −0.84 and −0.77).", "Static permittivity, with the ions free and the cell held: 6.89 in the plane of a and b and 4.53 along c, with a mean of 6.10. Of the 4.26 that the ions add to the mean, 2.06 comes from the vibration at 139 cm⁻¹ (kinetic energy 65% F and 34% K), 0.88 from that at 162 cm⁻¹ (50% K and 49% F) and 0.53 from that at 190 cm⁻¹ (82% F and 16% K). The polar vibrations' mean frequency, weighted by what each adds and taken over inverse squares, is 166 cm⁻¹.", "Optical vibrations at Γ, without the longitudinal shift, in cm⁻¹: 103 (×2), 121, 139* (×2), 152, 152, 155 (×2), 162*, 190* (×2), 212, 658, 667, 1257* (×2), 1273*, 1325, 1418* (×2). Those marked * are infrared-active. The lowest one's kinetic energy is 56% K and 44% F, and the highest one's 98% H. With the field that a long polar wave brings, the highest frequency in any direction is 1756 cm⁻¹."]}, "run_times": {"this_calculation": ["Our DFT code, HSE06+D3 DFPT Γ-point phonons with their ground state (8 atoms, 5×5×5 k-mesh): 2.9 min on 16 vCPUs (AMD EPYC).", "Our DFT code, HSE06 single point (8 atoms, 3×3×3 k-mesh): 4 s on 16 vCPUs (AMD EPYC).", "Our DFT code, HSE06 DFPT permittivity and Born charges with their ground state (8 atoms, 3×3×3 k-mesh): 25 s on 16 vCPUs (Intel Xeon).", "Together these used 55 vCPU-minutes."]}}